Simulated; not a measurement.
{"formula": "K2CoBr5", "space_group": "I4mm", "property": "band gap", "method": {"name": "HSE06, without phonons or spin–orbit coupling", "program": "dft", "known_error": "In our tests on 44 magnetic insulators of 3d metals, HSE06 missed the measured gap, mostly an edge of absorption, by 0.7 eV on average, and was usually too wide."}, "notes": ["The least direct gap is taken within one spin.", "HSE06 can hold up moments and open a false gap in a compound that is really a metal, as many with one d electron or a mixed valence are.", "Coordinates of k are in the reciprocal axes of the conventional cell.", "The remaining notes are on the crystal's structure and ground state.", "r²SCAN+U+rVV10 can choose the wrong magnetic order, or give one to a crystal that really has none."], "values": {"band_gap_eV": 0.6, "gap_type": "indirect, but nearly direct", "valence_top_at": "zone-boundary point k = (0.5, 0.5, 0)", "conduction_bottom_at": "zone-boundary point k = (0.5, 0.5, 0.5)", "least_direct_gap_eV": 0.63, "least_direct_gap_at": "zone-boundary point k = (0.5, 0.5, 0)", "sizes_of_the_largest_moments_within_atomic_spheres_μB": {"Co": 2.28}}, "structure": {"cell": {"a": 7.595, "c": 8.783}, "sites": [["K", "4b", 0, 0.5, 0], ["Co", "2a", 0, 0, 0.2094], ["Br", "2a", 0, 0, 0.9308], ["Br", "8c", 0.2242, 0.2242, 0.2534]], "relaxed_in": "r²SCAN+U+rVV10 (U = 2.3 eV on Co)", "starting_structure": "a guess, made by putting other elements into a known structure and scaling its cell"}, "ground_state": {"method": "r²SCAN+U+rVV10", "program": "dft", "energy_above_hull_meV_per_atom": 96, "band_gap_eV": 0.23, "magnetic_order": "ferromagnetic"}, "notes_on_the_results": {"notes": ["Both edges belong to the majority spin."]}, "run_times": {"this_property": ["HSE06 single point with band energies, 3 runs (8 atoms, 3×3×3 k-mesh, spin-polarised): from 20 s (bands at 7 k-points) to 39 s (bands at 5 k-points) on 16 vCPUs, summing to 92 s.", "PBEsol+U single point, 2 runs (8 atoms, 16 k-points, spin-polarised): 9 s each on 4 vCPUs (Intel Xeon).", "PBEsol+U search for the lowest filling of the orbitals (8 atoms, 16 k-points, spin-polarised, light settings): 15 s on 4 vCPUs (Intel Xeon).", "Together these used 27 vCPU-minutes."]}}